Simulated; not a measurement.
{"formula": "Ti4Fe3Co2", "space_group": "P-3m1", "property": "plasma frequency and Fermi velocity", "method": {"name": "r²SCAN", "program": "The DFT code and BoltzTraP2 26.3.1", "known_error": "In our tests on 28 metals, its plasma frequencies missed the measured ones by 13% in the median and were mostly too high, most of all in the magnets Fe and FeSn, at 1.7 and 2.6 times the measured."}, "notes": ["BoltzTraP2 interpolated the bands from 202 irreducible k-points. The sums over the Fermi surface are at 300 K, without spin–orbit coupling. The plasma frequency is Drude's, unscreened. All electrons are taken to have one mean free path λ, which isn't calculated. Correlations that make electrons heavier are left out.", "These are the figures of the magnetic order that is given, and can change much with that order.", "The remaining notes are on the crystal's structure and ground state.", "r²SCAN puts the magnetic metals Cr, Fe and Co too low in energy beside many of their compounds, so one that has been made can seem unstable, most of all where that element is among its competing phases.", "r²SCAN can give a metal moments that are too large, or that the real one lacks, and can choose the wrong order."], "values": {"plasma_frequency_eV": 3.42, "rms_fermi_velocity_1e5_m_per_s": 3.82, "resistivity_times_mean_free_path_1e-16_ohm_m2": 16.8, "lowest_plasma_frequency_eV": 3.12, "highest_plasma_frequency_eV": 3.57, "resistivity_times_mean_free_path_along_best_axis_1e-16_ohm_m2": 15.7, "resistivity_times_mean_free_path_along_worst_axis_1e-16_ohm_m2": 19.6, "spin_polarisation_of_current_percent": 44}, "structure": {"cell": {"a": 4.193, "c": 7.847}, "sites": [["Ti", "2c", 0, 0, 0.3269], ["Ti", "2d", "1/3", "2/3", 0.1068], ["Fe", "1a", 0, 0, 0], ["Fe", "2d", "1/3", "2/3", 0.4563], ["Co", "2d", "1/3", "2/3", 0.7759]], "relaxed_in": "r²SCAN", "starting_structure": "a calculated one from the Alexandria database"}, "ground_state": {"method": "r²SCAN", "program": "dft", "energy_above_hull_meV_per_atom": 49, "magnetic_order": "ferrimagnetic"}, "notes_on_the_results": {"notes": ["The plasma frequency is 3.57 eV in the ab plane and 3.12 along c, with a root mean square of 3.42.", "The resistivity times λ is 15.7 × 10⁻¹⁶ Ω m² in the ab plane and 19.6 along c, with a harmonic mean of 16.8.", "The mean plasma frequency is 2.91 eV for the majority spin and 1.80 eV for the minority spin, which add in squares. In these sums the two spins have 0.30 and 0.10 states per eV and atom, with root-mean-square velocities of 3.76 and 3.99 × 10⁵ m/s. With one relaxation time, the current's spin polarisation is 44%, in favour of the majority spin."]}, "run_times": {"this_property": ["r²SCAN single point with band energies, 3 runs (9 atoms, 972 k-points, spin-polarised): from 16 s (bands at 84 k-points) to 32 s (bands at 320 k-points) on 16 vCPUs (AMD EPYC), summing to 69 s.", "BoltzTraP2, band interpolation and Boltzmann transport, 2 runs (9 atoms): 5 s (12 bands, 202 irreducible k-points) and 6 s (11 bands, 84 irreducible k-points) on 4 vCPUs (Intel Xeon).", "Together these used 19 vCPU-minutes."]}}